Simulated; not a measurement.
{"formula": "TaNb14W", "space_group": "Cmmm", "property": "optical response and colour of a metal", "method": {"name": "r²SCAN", "program": "dft", "known_error": "In our tests on 21 metals, its reflectance near 633 nm missed the measured one by 4 percentage points in the median, but by 19 to 28 in copper, TiN and AuAl₂, and in an earlier test by 38 in VN."}, "notes": ["The spectrum is that of independent particles, without local fields or spin–orbit coupling. The free electrons' damping isn't calculated, but taken as 0.1 eV. The transitions between bands are smeared by 0.1 eV, and their lifetimes, which would smooth peaks and dips, are left out.", "A reflectance is a flat surface's at normal incidence, and the colour is that of its mirror reflection in daylight. They and ε are means over polarisations. The film is free-standing and has that mean ε, and the sunlight is AM1.5G. The sphere is far smaller than the wavelength, and a value for a range is a mean over photon energy.", "The lowest plasmon is taken as the first energy at which ε₁ rises through zero with an ε₂ under 2, or under 5 if that zero is sharp. The strongest peak of energy loss can lie far higher. Over 8 eV ε₁ often grazes zero, so the plasmon can be many eV wide, and another zero could have counted. Its energy hasn't been tested against measurement."], "structure": {"cell": {"a": 6.581, "b": 9.306, "c": 9.333}, "sites": [["Ta", "2a", 0, 0, 0], ["Nb", "2c", 0.5, 0, 0.5], ["Nb", "2d", 0, 0, 0.5], ["Nb", "4e", 0.25, 0.25, 0], ["Nb", "4f", 0.25, 0.25, 0.5], ["Nb", "8n", 0, 0.2484, 0.2486], ["Nb", "8o", 0.2541, 0, 0.2459], ["W", "2b", 0.5, 0, 0]], "relaxed_in": "r²SCAN", "starting_structure": "a calculated one from the Alexandria database"}, "values": {"unscreened_plasma_energy_of_free_electrons_eV": 7.34, "least_unscreened_plasma_energy_over_polarisations_eV": 6.85, "polarisation_of_plasmon_and_onset": "along a", "lowest_plasmon_eV": 11.01, "interband_onset_eV": null, "reflectance_percent": {"450 nm": 57, "550 nm": 54, "633 nm": 55, "650 nm": 55}, "permittivity_at_633_nm": {"ε1": -1.7, "ε2": 19}, "interband_ε2": {"0.5 eV": 35, "0.75 eV": 12, "1 eV": 8.7, "1.25 eV": 11, "1.5 eV": 14, "2 eV": 19, "3 eV": 19, "5 eV": 24}, "plasmonic_quality_−ε1/ε2_at_633_nm": 0.09, "colour_CIELAB": {"L*": 78, "a*": 1, "b*": -2, "C*": 2}, "sunlight_absorbed_by_an_opaque_piece_percent": 31, "daylight_through_a_10_nm_film_percent": 22, "width_of_hyperbolic_range_eV": 0.0, "absorption_of_a_small_sphere_in_water_um2_per_um3": {"400 to 700 nm": 13, "700 to 1350 nm": 4.8}, "mean_interband_ε2_from_800_to_2500_nm": 13}, "ground_state": {"method": "r²SCAN", "program": "dft", "energy_above_hull_meV_per_atom": 12, "magnetic_order": "none"}, "notes_on_the_results": {"notes": ["The free electrons' plasma energy is 7.34 eV (8.1 along a, 7.0 along b and 6.8 along c). The plasmon is given for light polarised along a, where the crystal conducts best. That polarisation's ε₁ first rises through zero at 2.25 eV, but with an ε₂ of 20 that is too damped to count as a plasmon. The lowest zero that is sharp, or has little loss, is the plasmon at 11.01 eV.", "Up to 8 eV, the mean ε₂ of the transitions between bands has local peaks of 22 at 2.7 eV and 25 at 4.8 eV. For light polarised along a, the ε₂ of the transitions between bands is already over 1 at 0.3 eV, the lowest energy that is looked at, so no onset is given. A clear window, in which it stays under 1 just above the plasmon, is looked for only where the plasmon lies under 5 eV.", "Between 0.5 and 5 eV, a small sphere of it in water absorbs with its most prominent peak at 3.76 eV, where its cross-section for each volume is 27 μm² per μm³ and ε is 0.13 + 14i. The sphere's plasmon needs ε₁ near −3.5 and a small ε₂.", "From 4.69 eV to 4.75 eV, ε₁ is negative for one polarisation and positive for another. But to count as hyperbolic it has to be larger in size than ε₂ in both, and no such range is 0.05 eV wide. Within that stretch it comes nearest at 4.72 eV, where ε is 1.2 + 25i along a, −0.02 + 24i along b and −0.93 + 24i along c."]}, "run_times": {"this_property": ["r²SCAN single point with independent-particle optics (16 atoms, 240 k-points, 120-point k-mesh for the optics, 274 bands, k·p interpolation between the k-points): 2.2 min on 16 vCPUs (AMD EPYC)."]}}